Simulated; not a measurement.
{"formula": "Na3Bi", "space_group": "Fm-3m", "property": "spin–orbit splittings at the band edges", "method": {"name": "r²SCAN with spin–orbit coupling", "program": "dft", "known_error": "In our tests on 11 semiconductors with no atom heavier than tellurium, r²SCAN's split-off energies were typically 5% under the measured ones (in Carrier and Wei, arXiv:cond-mat/0403409), while its gaps are usually too narrow, and its spin splittings have had only one test against measurement (Sakano et al., arXiv:1205.3005)."}, "notes": ["The bands, and so the gap, were made self-consistent with spin–orbit coupling, with no atom moved.", "The remaining notes are on the crystal's structure and ground state.", "Without spin–orbit coupling, the gap in r²SCAN+rVV10 of a compound of Pb, Bi or Po can be far wider than the real one, as it is in PbTe and Bi₂Te₃.", "With spin–orbit coupling a gap in r²SCAN+rVV10 is usually too narrow, so it needn't be nearer the real one than the gap without."], "values": {"r²SCAN_gap_without_the_coupling_eV": 0.3, "r²SCAN_gap_with_the_coupling_eV": 0.0}, "measured": ["Measured on Na3Bi (6-layer polytype, P63/mmc): band gap 0.07 eV (film, 3 layers, 4.5 K, scanning tunnelling spectroscopy).", "Measured on Na3Bi (P63/mmc): band gap 0.36 eV (film, 1 layer, 5 K, scanning tunnelling spectroscopy)."], "structure": {"cell": {"a": 7.564}, "sites": [["Na", "4a", 0, 0, 0], ["Na", "8c", 0.25, 0.25, 0.25], ["Bi", "4b", 0.5, 0.5, 0.5]], "relaxed_in": "r²SCAN+rVV10", "starting_structure": "a calculated one from the Materials Cloud three-dimensional crystals database, as copied in the data set Massive Atomic Diversity"}, "ground_state": {"method": "r²SCAN+rVV10", "program": "dft", "energy_above_hull_meV_per_atom": 10, "magnetic_order": "none"}, "notes_on_the_results": {"notes": ["With the coupling any gap is under 0.05 eV in this functional, so there are no band edges to tell of.", "The remaining notes are on the crystal's structure and ground state.", "The crystal lies 10 meV per atom above another structure of this formula, a measured one (COD 1010291) in space group P6_3/mmc."]}, "run_times": {"this_property": ["r²SCAN single point, 2 runs (4 atoms): 4 s (5×5×5 k-mesh) and 5 s (7×7×7 k-mesh) on 4 vCPUs (AMD EPYC).", "r²SCAN single point with band energies, 3 runs (4 atoms, 6×6×6 k-mesh): from 5 s (bands at 2 k-points) to 7 s (bands at 45 k-points) on 4 vCPUs (AMD EPYC), summing to 18 s.", "r²SCAN+SOC single point with band energies (4 atoms, 5×5×5 k-mesh, with a search for the band edges over many further k-points): 5 s on 16 vCPUs (AMD EPYC).", "Together these used 3.1 vCPU-minutes."]}}